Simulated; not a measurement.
{"step": "(CH3)3CNH2* → CH3C(CH3)CH3* + NH2*", "face": "TiN(100)", "about": "Part of a network of reactions for the thermal atomic layer deposition of TiN on itself. The slab was cut from the crystal at rev-vdW-DF2's lattice (a = 4.230 Å), and is 6.4 Å thick, with its lowest 50% of atoms held and N and Ti outermost. In rev-vdW-DF2 it had the lowest surface energy of 6 endings with the film's own formula, of 6 low-index faces that aren't polar, each in its smallest cell. In rev-vdW-DF2's tests of this slab with Cl, CO and an adatom, a finer k-mesh than the energies' moved an energy of adsorption by up to 0.03 eV (1.4%), a wider cell (where the site was the same) by 0.010 eV (0.5%), and more held layers by 0.12 eV (6.2%), where the percentages are of those energies' mean size. Its low work function can bring the program's warning of density in the vacuum, but 7.5 Å more vacuum moved the energies of NH₃, NH₂ and Br by under 0.001 eV (0.1% of their binding). Vibrations are taken on a rigid slab, so by the reduced mass the stretch of a bond to one of its N, other than H's, can be a quarter or more too low.", "method": "Plane-wave PAW DFT in our DFT code. rev-vdW-DF2 made the structures and vibrations, from starts that learned potentials proposed, and r²SCAN+rVV10, optB88-vdW and RPBE are single points on those structures. optB88-vdW is close kin to rev-vdW-DF2, so their agreement shows little, and RPBE has no dispersion, so it binds large fragments too weakly. A star marks what is adsorbed. Each fragment is alone in its cell on a clean face, where a film that grows is crowded and rough. Energies are electronic, with no zero-point energy unless they say so. The slab is Ti48N48, with its lowest 48 atoms held, in a cell of 1.07 nm² by 25 Å, with a dipole correction. Its k-mesh is 2×2 shifted for structures and 3×3 for energies, which are extrapolated from a Gaussian smearing of 0.2 eV. Each energy had a search for lower electronic states. rev-vdW-DF2's also tested for a magnet, and the other methods have spin only where it found one. Wavenumbers are with the slab held still, so by the reduced mass the stretch of a bond to one of its atoms is too low, by up to about half where that atom is much the lighter. Reactants and products are each at their lowest found, and apart, from runs that aren't among those timed here. Free molecules and solids were relaxed in rev-vdW-DF2 too, in cells and meshes of their own, and each method has one cutoff for them and the slab. Atoms count as bonded within 1.22 times the sum of their covalent radii plus 0.1 Å, and hollows of different stacking aren't told apart.", "search": "The learned potential PET-MAD began 18 scans and 40 guesses with the bonds half made, and refined the lowest, which it also tried at 24 other places. Another learned potential climbed from 32 copies of the lowest tops. DFT tried 3 of the lowest paths, and a lower one may exist. Moves between sites and conformers are taken to be faster than the step. One calculator jumped between all these structures, which is the likely cause of any warning on its trajectory's energy.", "known_errors": ["Against 15 barriers of small molecules on Ru, Rh, Ir and NiAl, derived from measurements (three are those of functionals that match molecular beams, one of them RPBE), the mean absolute error was 0.41 eV (46% of the mean size) in rev-vdW-DF2, 0.50 (55%) in r²SCAN+rVV10, 0.35 (39%) in optB88-vdW and 0.16 (18%) in RPBE. On average rev-vdW-DF2 put the 7 from the gas 0.56 eV (77%) too low, the 5 splittings on the surface 0.29 eV (31%) too low and the 3 recombinations 0.28 eV (22%) too high. In rev-vdW-DF2, 29 differences between them of over 0.2 eV (0.87 on average) were 58% off, and 86% had the right sign. So rev-vdW-DF2 missed our pass mark (0.2 eV and 25%, with differences under 50% off and 85% right in sign). RPBE met it. Trends between faces are barely tested. No measured case had a halogen, a precursor or a large ligand, or was on Mo or a silicide.", "A random 162 steps were searched again on PET-MAD alone, about three times as hard and from another seed. In rev-vdW-DF2 its top was over 0.1 eV lower (about 14% of a typical barrier) in 24, and that much higher in 11. Only 10 of the lower ones were converged saddles that lead to the products, and those were at most 0.5 eV lower.", "As a test of the program alone, VASP made r²SCAN+rVV10 single points on the same structures for 1099 steps of smaller fragments without spin. Its barriers differed from our DFT code's by a mean 0.004 eV (0.6% of their mean size), and by at most 0.03."], "outcome": "The top is a saddle that was converged on DFT's forces, with a negative curvature along its mode. DFT relaxations from its two sides gave the structures before and after it. Those could stop at 0.05 eV/Å, so either may be a shelf and no true minimum.", "top_above_the_reactants_eV": {"rev-vdW-DF2": 1.78, "r²SCAN+rVV10": 1.62, "optB88-vdW": 1.68, "RPBE": 1.69, "range": "0.16 eV, 9% of their mean size (0.16 eV without RPBE)"}, "top_above_the_free_molecule_eV": {"rev-vdW-DF2": 0.71, "r²SCAN+rVV10": 0.41, "optB88-vdW": 0.49, "RPBE": 1.59, "range": "1.18 eV, 148% of their mean size (0.30 eV without RPBE)", "signs": "agree"}, "reaction_energy_eV": {"rev-vdW-DF2": 0.46, "r²SCAN+rVV10": 0.2, "optB88-vdW": 0.31, "RPBE": 0.48, "range": "0.28 eV, 77% of their mean size (0.26 eV without RPBE)", "signs": "agree"}, "rates": {"about": "By transition-state theory, at kT/h over the highest in free energy of the top and the two sides, with no tunnelling, diffusion or count of equivalent paths. Where two fragments meet, a constant is per site, and is to be multiplied by both coverages. The adsorbate's atoms vibrate harmonically on a rigid slab, with imaginary modes and those under 50 cm⁻¹ raised to that, which understates the entropy of what is loosely bound.", "°C": [200, 300, 400], "forward": {"rev-vdW-DF2_zero_point_change_to_the_top_eV": -0.22, "rev-vdW-DF2_prefactor_over_the_top_at_300_°C_per_s": "6.2e+13", "log10_rate_constant_per_s": {"rev-vdW-DF2": [-3.0, 0.1, 2.3], "r²SCAN+rVV10": [-1.3, 1.5, 3.5], "optB88-vdW": [-1.9, 1.0, 3.0], "RPBE": [-2.0, 0.9, 3.0], "range": [1.7, 1.4, 1.2], "range_without_RPBE": [1.7, 1.4, 1.2]}}, "backward": {"rev-vdW-DF2_zero_point_change_to_the_top_eV": -0.03, "rev-vdW-DF2_prefactor_over_the_top_at_300_°C_per_s": "2.6e+13", "log10_rate_constant_per_s": {"rev-vdW-DF2": [-0.4, 2.1, 3.8], "r²SCAN+rVV10": [-1.5, 1.2, 3.0], "optB88-vdW": [-0.9, 1.6, 3.4], "RPBE": [0.8, 3.0, 4.6], "range": [2.3, 1.8, 1.6], "range_without_RPBE": [1.1, 0.9, 0.8]}}, "from_the_gas": {"about": "Of an ideal gas that is trapped at every collision, and then either leaves or takes this step, on 15 sites a nm².", "collisions_per_site_and_s_at_10_Pa": [9400.0, 8600.0, 7900.0], "log10_chance_per_collision": {"rev-vdW-DF2": [-9.6, -8.3, -7.3], "r²SCAN+rVV10": [-6.4, -5.7, -5.1], "optB88-vdW": [-7.2, -6.3, -5.7], "RPBE": [-18.9, -16.0, -13.9], "range": [12.5, 10.3, 8.8], "range_without_RPBE": [3.2, 2.6, 2.2]}}}, "in_rev-vdW-DF2": {"apart": {"(CH3)3CNH2*": "N to 1 Ti", "CH3C(CH3)CH3*": "C to 1 Ti", "NH2*": "N to 1 Ti"}, "along_the_path": {"before": {"eV_against_the_top_on_the_structures_mesh": -1.79, "parting_C5–N14_Å": 1.5, "bonded": "N to 1 Ti"}, "top": {"eV_against_the_top_on_the_structures_mesh": 0.0, "parting_C5–N14_Å": 2.49, "bonded": "N to 1 Ti"}, "after": {"eV_against_the_top_on_the_structures_mesh": -0.22, "parting_C5–N14_Å": 3.84, "bonded": "N to 1 Ti"}}, "at_the_top": {"bonds_to_the_slab_Å": {"N14–Ti(s)": [2.02]}, "own_bonds_Å": {"C1–C5": 1.49, "C5–C6": 1.49, "C5–C10": 1.49}, "bader_charge_e": -0.45, "bader_charges_e": {"C1": 0.03, "C5": 0.04, "C6": 0.03, "C10": -0.01, "N14": -1.09}, "work_function_eV": {"clean": 3.17, "with_it": 2.91}, "d_band_centre_of_the_bonded_atoms_when_clean_eV": 0.79, "moment_of_the_cell_μB": 0.7, "largest_move_of_a_slab_atom_Å": 0.26, "wavenumbers_cm-1": "219i 54 69 85 104 123 128 152 158 192 209 308 369 398 405 436 549 599 757 915 917 947 971 982 1025 1252 1270 1312 1327 1352 1402 1409 1413 1427 1436 1464 1477 2742 2754 2846 2900 2903 2947 2953 2961 2994 3362 3454", "structure_Å": "C1 0.00 0.00 4.78; H2 1.05 -0.24 5.00; H3 -0.38 0.60 5.63; H4 -0.57 -0.94 4.78; C5 -0.15 0.75 3.49; C6 0.85 1.80 3.18; H7 1.36 2.17 4.08; H8 1.66 1.43 2.50; H9 0.40 2.67 2.66; C10 -1.50 0.77 2.86; H11 -2.31 0.67 3.61; H12 -1.65 -0.10 2.18; H13 -1.68 1.70 2.30; N14 0.80 -1.11 2.13; H15 0.18 -1.76 2.62; H16 1.69 -1.10 2.62; Ti(s) 0.77 -1.04 0.11"}}, "notes": ["No barrier was sought between the gas and its adsorbed state."], "run_times": ["a search for a fragment's poses with the learned potential PET-MAD (112 atoms): 554 s on 16 vCPUs (AMD EPYC).", "a search for a step's saddles with the learned potential PET-MAD (112 atoms): 1,391 s on 16 vCPUs (AMD EPYC).", "rev-vdW-DF2 search for a saddle and its ends in our DFT code, with the learned potential PET-MAD choosing the steps, 3 runs (112 atoms): 1,053 to 1,389 s each on 16 vCPUs (Intel Xeon).", "rev-vdW-DF2 relaxation of a slab in our DFT code (96 atoms): 72 s on 16 vCPUs (Intel Xeon).", "rev-vdW-DF2 single point on a slab in our DFT code, with a search for lower electronic states, 3 runs (96 to 112 atoms): 53 to 796 s each on 16 vCPUs (AMD EPYC, Intel Xeon).", "r²SCAN+rVV10 single point on a slab in our DFT code, with a search for lower electronic states (96 atoms): 141 s on 16 vCPUs (AMD EPYC).", "optB88-vdW single point on a slab in our DFT code, with a search for lower electronic states (96 atoms): 53 s on 16 vCPUs (AMD EPYC).", "RPBE single point on a slab in our DFT code, with a search for lower electronic states (96 atoms): 125 s on 16 vCPUs (Intel Xeon).", "searches for saddles and their ends with a learned potential, and not DFT (112 atoms): 30 s on one shared H100.", "r²SCAN+rVV10 single point on a slab in our DFT code, with a search for lower electronic states, 2 runs (112 atoms): 197 to 257 s each on 32 vCPUs (AMD EPYC).", "optB88-vdW single point on a slab in our DFT code, with a search for lower electronic states, 2 runs (112 atoms): 346 to 482 s each on 32 vCPUs (Intel Xeon).", "RPBE single point on a slab in our DFT code, with a search for lower electronic states, 2 runs (112 atoms): 115 to 118 s each on 32 vCPUs (AMD EPYC).", "rev-vdW-DF2 force constants of an adsorbate by finite differences in our DFT code, 6 runs (112 atoms): 354 to 2,362 s each on 16 vCPUs (AMD EPYC, Intel Xeon).", "rev-vdW-DF2 single point on a slab in our DFT code, with a search for lower electronic states (112 atoms): 245 s on 32 vCPUs (AMD EPYC)."]}